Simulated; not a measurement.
{"formula": "Ca2Au3Ga5", "space_group": "Cmc2_1", "property": "plasma frequency and Fermi velocity", "method": {"name": "r²SCAN", "program": "The DFT code and BoltzTraP2 26.3.1", "known_error": "In our tests on 28 metals, its plasma frequencies missed the measured ones by 13% in the median and were mostly too high, most of all in the magnets Fe and FeSn, at 1.7 and 2.6 times the measured."}, "notes": ["BoltzTraP2 interpolated the bands from 1840 irreducible k-points. The sums over the Fermi surface are at 300 K, without spin–orbit coupling. The plasma frequency is Drude's, unscreened. All electrons are taken to have one mean free path λ, which isn't calculated. Correlations that make electrons heavier are left out."], "structure": {"cell": {"a": 4.453, "b": 25.118, "c": 6.909}, "sites": [["Ca", "4a", 0, 0.0145, 0], ["Ca", "4a", 0, 0.3245, 0.0194], ["Au", "4a", 0, 0.1064, 0.7255], ["Au", "4a", 0, 0.2764, 0.5271], ["Au", "4a", 0, 0.4464, 0.79], ["Ga", "4a", 0, 0.1057, 0.325], ["Ga", "4a", 0, 0.2068, 0.2263], ["Ga", "4a", 0, 0.2066, 0.8231], ["Ga", "4a", 0, 0.3805, 0.4846], ["Ga", "4a", 0, 0.4494, 0.1833]], "relaxed_in": "r²SCAN", "starting_structure": "a calculated one from the Alexandria database"}, "values": {"plasma_frequency_eV": 4.34, "rms_fermi_velocity_1e5_m_per_s": 6.56, "resistivity_times_mean_free_path_1e-16_ohm_m2": 17.9, "lowest_plasma_frequency_eV": 3.04, "highest_plasma_frequency_eV": 5.25, "resistivity_times_mean_free_path_along_best_axis_1e-16_ohm_m2": 12.3, "resistivity_times_mean_free_path_along_worst_axis_1e-16_ohm_m2": 38.3}, "ground_state": {"method": "r²SCAN", "program": "dft", "energy_above_hull_meV_per_atom": 19, "magnetic_order": "none"}, "notes_on_the_results": {"notes": ["The plasma frequency is 5.25 eV along a, 4.43 along c and 3.04 along b, with a root mean square of 4.34. On their own k-mesh, these sums have 0.32 states per eV and atom at the Fermi level.", "The resistivity times λ is 12.3 × 10⁻¹⁶ Ω m² along a, 16.6 along c and 38.3 along b, with a harmonic mean of 17.9.", "The remaining notes are on the crystal's structure and ground state.", "The crystal lies 19 meV per atom above another structure of this formula, one from Alexandria in space group Ibam."]}, "run_times": {"this_property": ["r²SCAN single point with band energies, 11 runs (20 atoms, 120 k-points): from 36 s (bands at 62 k-points) to 10 min (bands at 704 k-points) on 16 vCPUs (Intel Xeon), summing to 37 min.", "BoltzTraP2, band interpolation and Boltzmann transport, 5 runs (20 atoms, 10 bands): from 4 s (62 irreducible k-points) to 26 s (1,840 irreducible k-points) on 4 vCPUs (Intel Xeon), summing to 49 s.", "Together these used 10 vCPU-hours."]}}